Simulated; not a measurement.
{"formula": "Sc2PdZn", "space_group": "P4/mmm", "property": "electric field gradients and quadrupole couplings", "method": {"name": "r²SCAN", "program": "our DFT code", "known_error": "In our tests on 74 crystals, 83 quadrupole couplings of various elements lay typically 10% from the measured ones, and within 25% four times in five, though small ones can be far off."}, "notes": ["The gradients are for atoms at rest. Vzz is the tensor's principal value of largest size. A coupling is the size of eQVzz/h, for the isotope's tabulated quadrupole moment Q (Stone, IAEA, INDC(NDS)-0833, 2021).", "The gradient at Pd is what is left of large parts that cancel. In our repeats of gradients over 0.3 × 10²¹ V/m² that passed our other checks, our DFT code's and VASP's sizes differed by over a quarter at 3 of 36 sites of Pd and 12 of 55 of Pt."], "caution": "Some of these results are doubtful; see the notes after them.", "structure": {"cell": {"a": 3.318, "c": 6.595}, "sites": [["Sc", "2g", 0, 0, 0.246], ["Pd", "1c", 0.5, 0.5, 0], ["Zn", "1d", 0.5, 0.5, 0.5]], "relaxed_in": "r²SCAN", "starting_structure": "a calculated one from the Open Quantum Materials Database"}, "values": {"sites": {"Sc": {"Vzz_1e21_V_per_m2": -0.1, "asymmetry": 0.0, "Vzz_axis": "along c", "isotope": "45Sc", "quadrupole_coupling_size_MHz": 0.554, "highest_NQR_line_MHz": 0.119}, "Pd": {"Vzz_1e21_V_per_m2": -3.23, "asymmetry": 0.0, "isotope": "105Pd", "quadrupole_coupling_size_MHz": 51.5, "highest_NQR_line_MHz": 15.5}, "Zn": {"Vzz_1e21_V_per_m2": 1.03, "asymmetry": 0.0, "isotope": "67Zn", "quadrupole_coupling_size_MHz": 3.03, "highest_NQR_line_MHz": 0.909}}}, "ground_state": {"method": "r²SCAN", "program": "our DFT code", "energy_above_hull_meV_per_atom": 0, "magnetic_order": "none"}, "notes_on_the_results": {"notes": ["At Pd and Zn, a coarser mesh of k-points may change the gradient by up to a quarter, or by 0.04 × 10²¹ V/m² where it is small.", "The remaining notes are on the crystal's structure and ground state.", "Learned potentials relaxed some other structures of this formula and put them higher, and DFT didn't calculate them, so one may still be lower."]}, "run_times": {"this_property": ["Our DFT code, r²SCAN single point with electric field gradients (4 atoms, 13,750 k-points): 14 s on 16 vCPUs (AMD EPYC).", "Our DFT code, r²SCAN single point with electric field gradients (4 atoms, 5,408 k-points): 27 s on 4 vCPUs (AMD EPYC).", "Together these used 5.5 vCPU-minutes."]}}